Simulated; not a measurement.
{"material": "amorphous AlN", "defect": "Yb in place of Al", "method": "These results are calculated by density functional theory, in the hybrid HSE06 unless a key names another functional. The film is modelled by 6 periodic cells, with no surface, which were chosen from 12 for a low energy and a wide gap. First the learned potential PET-MAD-S 1.6 quenched them from the melt at about 100 K/ps, with springs to keep hot anions from pairing. r²SCAN then aged each by keeping whichever of over 100 local disturbances lowered it, and r²SCAN+rVV10 relaxed it to zero stress. Plain r²SCAN then relaxed its atoms once more. Each site is a random Al atom of a cell. The film only relaxes about the defect, and isn't melted or annealed with it, so an impurity that was there during growth may be bonded otherwise. Our plane-wave PAW DFT code relaxed each charge at fixed volume and spin, first in r²SCAN (500 eV) from distorted starts and from the neighbouring charges' structures, and then in HSE06 (450 eV) from the best of those, at the k-point (¼, ¼, ¼), with Γ too for the band edges. Spin–orbit coupling and zero-point motion are left out. Charged cells have Kumagai and Oba's correction, and vertical levels that of Gake et al., both in our own code, with the film's dielectric constants from perturbation theory in r²SCAN, at Γ in one to three of its cells.", "known_error": "In our tests, mostly on vacancies, H and main-group guests in oxides and nitrides, a site's thermodynamic level in HSE06 moved by 0.05 eV in VASP at the same structures (root mean square), by 0.2 in a cell four times as large, and by 0.2 with 60% more starts, which moved a mean of six sites by 0.1. Most hardly moved, and a few by 1 eV or more. Those starts moved HSE06's vertical levels by 0.4 eV, and formation energies in both HSE06 and r²SCAN by 0.2, apart from two sites in Si₃N₄. Where we compared them, HSE06's gaps of such cells lay from about 1.5 eV under measured ones (SiO₂ and AlN) to about 1 over (Nb₂O₅), so whether a level near an edge is in a real film's gap isn't settled.", "check_against_measurements": "We found no measured level of an identified defect in an amorphous nitride. In HSE06, eleven vertical levels in amorphous oxides were 0.9 eV from measured absorption, photoemission and detrapping energies (root mean square), which misses our bar of 0.6, though an absorption also has the attraction that these leave out. The error in a change was 1.2 eV, against 2.1 for predicting none. HSE06's thermodynamic levels in two silicate glasses failed against redox potentials in melts: under 80% of pairs were in order, and changes were worse than predicting none. A melt compensates each charge and these cells don't, and the errors follow the defect's charge, by about 1 eV for each unit.", "warnings": ["Where a relaxed state has an unpaired hole on the film's anions, its spin was only tried parallel to the 4f shell's."], "definitions": "A level is the Fermi level at which two relaxed charges are equal in energy, whatever barrier lies between them. A vertical level keeps the atoms of its first charge, and has no attraction between electron and hole. Each method's edges are its own highest filled and lowest empty levels of the same cell with nothing added. They can be tail states, and they and the film's own traps can lie on the miscoordinated atoms that a fast quench leaves. U is the level at which a charge gains an electron less that at which it loses one. It is given only at sites where every carrier is on or beside the defect, and the spin on the Yb changes in both steps with no bond between anions made or broken, so its mean needn't be the difference of the mean levels. A carrier counts as spread if under about half of it lies in a sphere of 15 atoms' volume. So small a cell can't hold a shallow, hydrogen-like state. A state with no unpaired electron is spin-restricted. Each method has its own state of each charge, which is the lowest that it found, except that one with a spread carrier has to be 0.7 eV lower to count, and one with a carrier trapped elsewhere 0.5 eV. Charges that weren't tried can be lower, as the film itself can trap further carriers. A bond is any contact within 0.45 Å of the covalent radii's sum that no third atom bridges at over 80°. Formation energies have the Fermi level at the method's own valence edge, and exchange atoms with fcc Yb and fcc Al. They leave out what the glass itself gained, where undoing the defect shows a gain. If the Yb held all the change, its formal valence would be the charge plus 3. An atom's spin or share is that in its Voronoi cell.", "charges_tried": ["+1", "0", "−1"], "site": "6 of 6", "place_angstrom": [9.36, 6.73, 2.47], "bonds_of_the_Al_that_was_there_in_r2scan": "N at 1.86, N at 1.88, N at 1.90, N at 1.96 Å", "the_host_cells_atoms_by_number_of_bonds_in_r2scan": {"Al": {"4": 51, "5": 3}, "N": {"3": 1, "4": 49, "5": 4}}, "structure_before_relaxing_made_from_the_r2scan_host": {"lattice_angstrom": [[10.345, -0.01, -0.03], [-0.01, 10.449, 0.136], [-0.03, 0.136, 10.866]], "positions_angstrom": {"Al1": [2.64, 5.75, 8.43], "Al2": [3.62, 6.28, 2.15], "Al3": [2.04, 7.48, 6.22], "Al4": [5.3, 8.12, 1.53], "Al5": [7.94, 7.96, 10.66], "Al6": [5.84, 3.14, 5.08], "Al7": [6.92, 2.48, 2.46], "Al8": [7.65, 4.36, 9.12], "Al9": [6.53, 1.86, 7.75], "Al10": [9.34, 6.82, 5.36], "Al11": [10.36, 9.59, 3.05], "Al12": [4.44, 0.67, 1.73], "Al13": [5.62, 0.11, 3.79], "Al14": [2.45, 4.37, 10.92], "Al15": [2.85, 9.92, 7.93], "Al16": [1.67, 7.42, 3.79], "Al17": [7.8, 7.5, 7.73], "Al18": [8.33, 1.03, 4.96], "Al19": [0.64, 2.03, 5.98], "Al20": [1.8, 2.66, 8.92], "Al21": [5.23, 5.73, 10.55], "Al22": [6.14, 2.59, 10.86], "Al23": [0.4, 8.05, 8.86], "Al24": [0.54, 1.56, 3.34], "Al25": [3.15, 2.39, 3.88], "Al26": [5.68, 9.65, 6.61], "Al27": [4.69, 4.04, 8.49], "Al28": [10.06, 10.11, 10.99], "Al29": [8.53, 9.84, 7.49], "Al30": [0.27, 9.4, 5.95], "Al31": [2.78, 9.32, 10.89], "Al32": [9.11, 4.09, 4.35], "Al33": [3.48, 5.15, 5.01], "Al34": [10.17, 5.59, 10.41], "Al35": [7.68, 0.61, 10.3], "Al36": [5.56, 6.44, 7.21], "Al37": [9.65, 2.34, 0.02], "Al38": [3.6, 1.76, 6.74], "Al39": [4.8, 7.65, 4.52], "Al40": [7.97, 4.5, 6.61], "Al41": [4.19, 0.7, 9.64], "Al42": [6.62, 5.7, 3.8], "Al43": [1.18, 4.6, 2.5], "Al44": [5.08, 8.02, 9.23], "Al45": [2.92, 10.09, 4.82], "Al46": [0.63, 4.9, 7.14], "Al47": [1.4, 7.38, 0.96], "Al48": [4.95, 3.97, 2.18], "Al49": [7.71, 8.61, 4.57], "Al50": [1.81, 1.55, 1.06], "Al51": [8.36, 4.76, 1.29], "Al52": [7.67, 10.29, 2.05], "Al53": [9.46, 1.95, 8.0], "N54": [5.98, 4.13, 9.87], "N55": [0.46, 7.91, 2.46], "N56": [3.27, 7.87, 1.24], "N57": [9.7, 2.33, 4.52], "N58": [6.03, 7.5, 10.78], "N59": [3.22, 0.49, 0.4], "N60": [3.07, 8.22, 4.76], "N61": [5.84, 9.87, 2.08], "N62": [0.7, 6.13, 8.79], "N63": [7.28, 4.28, 4.94], "N64": [0.55, 7.65, 5.19], "N65": [1.05, 10.38, 4.45], "N66": [7.84, 1.72, 0.98], "N67": [8.13, 6.94, 3.87], "N68": [2.37, 2.3, 5.52], "N69": [3.87, 0.68, 3.49], "N70": [0.99, 8.83, 10.5], "N71": [4.44, 6.21, 8.76], "N72": [2.98, 4.07, 9.14], "N73": [9.6, 5.1, 5.93], "N74": [1.31, 5.5, 0.75], "N75": [8.6, 8.37, 6.25], "N76": [0.31, 0.53, 1.61], "N77": [4.03, 4.94, 0.94], "N78": [1.45, 8.81, 7.45], "N79": [6.04, 1.22, 9.56], "N80": [8.82, 8.44, 8.93], "N81": [5.07, 6.1, 5.5], "N82": [7.96, 3.04, 7.82], "N83": [8.89, 6.48, 0.65], "N84": [5.23, 2.29, 1.53], "N85": [1.81, 2.74, 2.59], "N86": [3.94, 10.38, 6.47], "N87": [1.17, 2.86, 10.68], "N88": [6.04, 8.19, 7.69], "N89": [8.58, 10.01, 3.69], "N90": [6.69, 1.64, 4.13], "N91": [2.9, 1.29, 8.42], "N92": [3.86, 9.33, 9.39], "N93": [2.34, 5.64, 6.58], "N94": [5.27, 6.83, 2.89], "N95": [7.3, 5.74, 7.82], "N96": [5.13, 2.9, 6.97], "N97": [8.31, 9.46, 0.56], "N98": [9.69, 4.82, 2.73], "N99": [4.41, 3.75, 4.01], "N100": [9.81, 0.56, 6.61], "N101": [7.1, 0.41, 6.77], "N102": [9.38, 1.06, 9.64], "N103": [6.82, 4.38, 2.23], "N104": [5.96, 9.05, 4.88], "N105": [8.92, 4.17, 10.49], "N106": [0.53, 3.06, 7.61], "N107": [2.39, 5.72, 3.46], "Yb108": [9.36, 6.73, 2.47]}}, "gap_in_hse06_ev": 3.47, "gap_in_r2scan_ev": 2.75, "levels": [{"charges": "+1/0", "above_valence_edge_in_hse06_ev": 0.5, "below_conduction_edge_in_hse06_ev": 2.97, "above_valence_edge_in_r2scan_ev": 0.01, "notes_on_hse06": ["Here a carrier lies mainly on the film's atoms beyond the defect's first neighbours at charge +1, in a trap that the film has anyway or that the defect made."]}, {"charges": "0/−1", "above_valence_edge_in_hse06_ev": 3.12, "below_conduction_edge_in_hse06_ev": 0.35, "above_valence_edge_in_r2scan_ev": 2.06}], "vertical_levels": [{"from_charge": "0", "to_charge": "−1", "above_valence_edge_in_hse06_ev": 3.83, "below_conduction_edge_in_hse06_ev": -0.36, "notes_on_hse06": ["Here it lies within the conduction band."]}, {"from_charge": "−1", "to_charge": "0", "above_valence_edge_in_hse06_ev": 2.36, "below_conduction_edge_in_hse06_ev": 1.11}], "states_in_hse06": [{"charge": "+1", "unpaired_electrons": 2, "carriers": "some trapped elsewhere in the film", "lowest_of_the_charges_tried_at_fermi_levels": "below 0.50 eV", "formation_energy_in_r2scan_ev": 1.27, "correction_included_in_hse06_ev": 0.45, "bonds_of_the_added_Yb": "N at 2.15, N at 2.16, N at 2.17, N at 2.30 Å", "atoms_with_most_spin": [{"atom": "Yb108", "spin": 0.99}, {"atom": "N68", "spin": 0.77, "from_the_added_atom_angstrom": 6.7, "bonds": "Al at 1.88, Al at 1.89, Al at 1.90 Å"}], "other_minima": [{"uncorrected_energy_over_this_in_hse06_ev": 0.62, "unpaired_electrons": 2, "carriers": "on or beside the defect"}], "unpaired_electrons_tried_in_either_method": [0, 2], "starts": {"HSE06": 3, "r²SCAN": 15}, "largest_force_ev_per_angstrom": 0.042, "relaxed_positions_of_atoms_that_moved_over_0.15_angstrom": {"Al11": [10.45, 9.71, 3.09], "Al42": [6.5, 5.69, 3.97], "N55": [0.67, 8.16, 2.37], "N65": [1.06, 10.53, 4.55], "N67": [7.92, 6.9, 4.18], "N83": [8.81, 6.38, 0.4], "Yb108": [9.18, 7.02, 2.44]}}, {"charge": "0", "unpaired_electrons": 1, "carriers": "on or beside the defect", "lowest_of_the_charges_tried_at_fermi_levels": "above 0.50 eV and below 3.12 eV", "formation_energy_in_r2scan_ev": 1.28, "bonds_of_the_added_Yb": "N at 2.15, N at 2.16, N at 2.17, N at 2.29 Å", "atoms_with_most_spin": [{"atom": "Yb108", "spin": 0.99}], "unpaired_electrons_tried_in_either_method": [1], "starts": {"HSE06": 1, "r²SCAN": 9}, "largest_force_ev_per_angstrom": 0.02, "relaxed_positions_of_atoms_that_moved_over_0.15_angstrom": {"Al42": [6.49, 5.67, 3.98], "N55": [0.67, 8.13, 2.36], "N67": [7.91, 6.89, 4.19], "N83": [8.82, 6.37, 0.4], "Yb108": [9.18, 6.99, 2.45]}}, {"charge": "−1", "unpaired_electrons": 0, "carriers": "on or beside the defect", "lowest_of_the_charges_tried_at_fermi_levels": "above 3.12 eV", "formation_energy_in_r2scan_ev": 3.35, "correction_included_in_hse06_ev": -0.05, "bonds_of_the_added_Yb": "N at 2.24, N at 2.25, N at 2.28, N at 2.50, N at 2.96 Å", "unpaired_electrons_tried_in_either_method": [0], "starts": {"HSE06": 1, "r²SCAN": 9}, "largest_force_ev_per_angstrom": 0.042, "relaxed_positions_of_atoms_that_moved_over_0.15_angstrom": {"Al37": [9.71, 2.22, 0.13], "Al42": [6.5, 5.67, 3.97], "N55": [0.72, 8.18, 2.36], "N67": [7.87, 6.88, 4.26], "N83": [8.77, 6.32, 0.27], "N105": [8.97, 4.0, 10.51], "Yb108": [9.09, 7.11, 2.38]}}]}